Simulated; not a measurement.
{"fragment": "SiBrCl2", "formula": "SiBrCl2", "face": "C54-TiSi₂(131)", "about": "Part of a network of reactions for the thermal atomic layer deposition of TiSi2 on itself. The slab was cut from the crystal at rev-vdW-DF2's lattice (a = 4.805, b = 8.267, c = 8.541 Å), and is 7.5 Å thick, with its lowest 50% of atoms held and Si and Ti outermost. In rev-vdW-DF2 its surface energy is 10% above that of the lowest face that was tried, (111), at chemical potentials midway between those of the film's equilibria with its two neighbouring solids. In rev-vdW-DF2's tests of this slab with Cl, CO and an adatom, a finer k-mesh than the energies' moved an energy of adsorption by up to 0.01 eV (0.8%), a wider cell (where the site was the same) by 0.008 eV (0.5%), and more held layers by 0.01 eV (0.7%), where the percentages are of those energies' mean size. By rev-vdW-DF2's static energies this ending would take up more Si even at the film's Si-poor limit, so a lone fragment here binds to a face that would probably be partly covered. The film is taken to be this form of the crystal, though it may grow in another, or be amorphous.", "method": "Plane-wave PAW DFT. rev-vdW-DF2 made the structures and vibrations, from starts that learned potentials proposed, and r²SCAN+rVV10, optB88-vdW and RPBE are single points on those structures. optB88-vdW is close kin to rev-vdW-DF2, so their agreement shows little, and RPBE has no dispersion, so it binds large fragments too weakly. A star marks what is adsorbed. Each fragment is alone in its cell on a clean face, where a film that grows is crowded and rough. Energies are electronic, with no zero-point energy unless they say so. The slab is Ti24Si48, with its lowest 36 atoms held, in a cell of 1.11 nm² by 25 Å, with a dipole correction. Its k-mesh is 2×2 shifted for structures and 3×3 shifted for energies, which are extrapolated from a Gaussian smearing of 0.2 eV. Each energy had a search for lower electronic states. rev-vdW-DF2's also tested for a magnet, and the other methods have spin only where it found one. Free molecules and solids were relaxed in rev-vdW-DF2 too, in cells and meshes of their own, and each method has one cutoff for them and the slab. Atoms count as bonded within 1.22 times the sum of their covalent radii plus 0.1 Å, and hollows of different stacking aren't told apart. Wavenumbers are with the slab held still, so by the reduced mass the stretch of a bond to one of its atoms is too low, by up to about half where that atom is much the lighter.", "search": "The learned potential PET-MAD relaxed 112 starts, which were made by docking it at random sites. It then tried 64 changes to the lowest. Another learned potential relaxed 144 more starts. DFT relaxed 3 of the proposed structures.", "known_errors": ["Against 9 binding energies of H, O and small molecules on Ru, Rh and Ir, derived from measurements, the mean absolute error was 0.33 eV (29% of the mean size) in rev-vdW-DF2, 0.49 (43%) in r²SCAN+rVV10, 0.33 (29%) in optB88-vdW and 0.29 (25%) in RPBE. In rev-vdW-DF2, all of them were too strong. RPBE's error is mostly that of NH₃ and two alkanes, which it binds too weakly or not at all. In rev-vdW-DF2, 7 differences between them of over 0.2 eV (0.61 on average) were 25% off, and 100% had the right sign. So rev-vdW-DF2 missed our pass mark (0.2 eV and 25%, with differences under 50% off and 85% right in sign). Trends between faces are barely tested. No measured case had a halogen, a precursor or a large ligand, or was on Mo or a compound.", "A random 75 early fragments were searched again, about three times as hard and from another seed. In rev-vdW-DF2 that found a state over 0.1 eV lower (3% of a mean formation energy) in 6 of them, by at most 0.8 eV. The larger ones among them had had about 50 to 65 starts on PET-MAD, where later ones have 112."], "first_starts_that_became_something_else_on_PET-MAD": {"SiCl* + Br* + Cl*": 17, "SiCl2* + Br*": 16, "SiBrCl* + Cl*": 14, "SiBr* + 2 Cl*": 11, "others": 2}, "formation_energy_eV": {"reaction": "2 HCl(g) + SiH4(g) + HBr(g) → SiBrCl2* + 3.5 H2(g)", "rev-vdW-DF2": -4.62, "r²SCAN+rVV10": -4.63, "optB88-vdW": -4.69, "RPBE": -3.24, "range": "1.45 eV, 34% of their mean size (0.07 eV without RPBE)", "signs": "agree"}, "in_rev-vdW-DF2": {"bonded": "Si to 1 Si and 2 Ti; Cl to 1 Ti; Br to 1 Ti", "bonds_to_the_slab_Å": {"Si2–Ti(s)": [2.54, 3.03], "Si2–Si(s)": [2.89], "Cl3–Ti(s)": [2.41], "Br4–Ti(s)": [2.65]}, "own_bonds_Å": {"Cl1–Si2": 2.09, "Si2–Cl3": 2.37, "Si2–Br4": 2.54}, "bader_charge_e": -0.8, "bader_charges_e": {"Cl1": -0.72, "Si2": 1.12, "Cl3": -0.65, "Br4": -0.55}, "work_function_eV": {"clean": 4.38, "with_it": 4.88}, "d_band_centre_of_the_bonded_atoms_when_clean_eV": 1.04, "largest_move_of_a_slab_atom_Å": 0.16, "wavenumbers_cm-1": "52 56 63 89 110 121 128 175 178 222 291 494", "poses_and_their_eV_above_it_on_the_structures_mesh": [["Si to 1 Si and 2 Ti; Cl to 1 Ti; Br to 1 Ti", 0.0], ["Cl to 1 Ti; Si to 2 Si and 2 Ti; Br to 1 Ti", 0.06], ["Cl to 1 Ti (×2); Si to 2 Si and 2 Ti", 0.12]], "structure_Å": "Cl1 0.00 0.00 3.56; Si2 -0.80 0.70 1.77; Cl3 -0.86 2.98 2.42; Br4 -3.25 0.51 2.40; Ti(s) 0.15 0.24 -0.54; Ti(s) -0.72 3.17 0.02; Si(s) -1.88 -1.21 -0.09; Ti(s) -4.34 -0.03 0.04"}, "run_times": ["a search for a fragment's poses with the learned potential PET-MAD (76 atoms): 841 s on 16 vCPUs (Intel Xeon).", "relaxations with a learned potential, and not DFT (76 atoms): 19 s on one shared H100.", "rev-vdW-DF2 relaxation of a slab, 4 runs (72 to 76 atoms): 31 to 153 s each on 16 vCPUs (AMD EPYC, Intel Xeon).", "rev-vdW-DF2 single point on a slab, with a search for lower electronic states, 4 runs (72 to 76 atoms): 14 to 344 s each on 16 vCPUs (AMD EPYC).", "r²SCAN+rVV10 single point on a slab, with a search for lower electronic states, 2 runs (72 to 76 atoms): 104 to 236 s each on 16 vCPUs (AMD EPYC, Intel Xeon).", "optB88-vdW single point on a slab, with a search for lower electronic states, 2 runs (72 to 76 atoms): 31 to 58 s each on 16 vCPUs (AMD EPYC, Intel Xeon).", "RPBE single point on a slab, with a search for lower electronic states, 2 runs (72 to 76 atoms): 32 to 40 s each on 16 vCPUs (AMD EPYC, Intel Xeon).", "rev-vdW-DF2 force constants of an adsorbate by finite differences in the DFT code (76 atoms): 316 s on 16 vCPUs (Intel Xeon)."]}